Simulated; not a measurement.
{"formula": "Na2PtO2", "space_group": "Immm", "property": "Seebeck coefficient against doping and temperature", "of": {"carriers": "holes"}, "method": {"name": "Boltzmann equation at a constant relaxation time, on HSE06's bands with spin–orbit coupling, as our own script fitted them to its levels and r²SCAN's", "program": "The DFT code and BoltzTraP2 26.3.1", "known_error": "In our only tests with gaps over 1 eV in r²SCAN, on three oxides and TiCoSb, whose gaps reach 2.2 eV, it fell short of all 14 measured coefficients, typically by a third."}, "notes": ["BoltzTraP2 interpolated the bands from 607 k-points that symmetry leaves distinct, and misses further points near the edges by about 1 meV.", "Each mass is that of one parabolic band with as many holes and the same conductivity or Seebeck coefficient.", "While one sign of carrier conducts, the coefficient depends on how the relaxation time changes with energy, and not on its length. The second set of values has scattering in proportion to the density of states, which in doped crystals missed measurements by more, nearly always falling short, and sometimes had the wrong sign.", "Doping only moves the Fermi level in the static crystal's bands, which is crude at 10²¹ per cm³. Phonon drag and polarons are left out, and whether the crystal can be so doped or so heated isn't calculated.", "The remaining notes are on the crystal's structure and ground state.", "In our tests on compounds of Rh, Ir, Pd, Pt or Au with oxygen or a halogen, the gap in r²SCAN was typically 30 to 50% narrower than HSE06's, which may itself be too wide."], "caution": "Some of these results are doubtful; see the notes after them.", "structure": {"cell": {"a": 3.138, "b": 4.571, "c": 9.428}, "sites": [["Na", "4i", 0, 0, 0.3237], ["Pt", "2a", 0, 0, 0], ["O", "4j", 0.5, 0, 0.1401]], "relaxed_in": "r²SCAN", "starting_structure": "a measured one from the Crystallography Open Database"}, "values": {"net_doping_per_cm3": [1e+18, 1e+19, 1e+20, 1e+21], "seebeck_coefficient_microvolt_per_K": {"300 K": [777, 579, 381, 189], "600 K": [844, 645, 447, 249], "900 K": [871, 673, 474, 276]}, "seebeck_coefficient_with_scattering_by_density_of_states_microvolt_per_K": {"300 K": [737, 539, 342, 160], "600 K": [830, 632, 434, 242], "900 K": [873, 674, 476, 280]}, "seebeck_coefficient_by_axis_microvolt_per_K": {"a": {"300 K": [782, 583, 386, 193], "600 K": [848, 650, 452, 254], "900 K": [876, 677, 479, 280]}, "b": {"300 K": [738, 540, 342, 146], "600 K": [791, 592, 394, 195], "900 K": [818, 620, 422, 222]}, "c": {"300 K": [763, 564, 366, 172], "600 K": [814, 616, 418, 218], "900 K": [838, 640, 442, 242]}}, "conductivity_over_relaxation_time_1e18_per_ohm_m_s": {"300 K": [0.01, 0.1, 1.0, 10], "600 K": [0.0093, 0.093, 0.93, 9.1], "900 K": [0.0085, 0.085, 0.85, 8.4]}, "conductivity_over_relaxation_time_by_axis_1e18_per_ohm_m_s": {"a": {"300 K": [0.027, 0.27, 2.6, 26], "600 K": [0.025, 0.25, 2.5, 25], "900 K": [0.023, 0.23, 2.3, 23]}, "b": {"300 K": [0.0021, 0.021, 0.21, 1.8], "600 K": [0.0013, 0.013, 0.13, 1.2], "900 K": [0.00093, 0.0093, 0.093, 0.86]}, "c": {"300 K": [0.0024, 0.024, 0.24, 2.2], "600 K": [0.0018, 0.018, 0.18, 1.7], "900 K": [0.0014, 0.014, 0.14, 1.4]}}, "fermi_level_below_the_valence_band_top_eV": {"300 K": [-0.17, -0.11, -0.05, 0.02], "600 K": [-0.39, -0.27, -0.15, -0.03], "900 K": [-0.63, -0.45, -0.27, -0.09]}, "conductivity_mass_in_electron_masses": {"300 K": [2.7, 2.7, 2.7, 2.8], "600 K": [3.0, 3.0, 3.0, 3.1], "900 K": [3.3, 3.3, 3.3, 3.4]}, "seebeck_mass_in_electron_masses": {"300 K": [9.0, 9.0, 9.0, 8.7], "600 K": [7.5, 7.5, 7.5, 7.3], "900 K": [6.2, 6.2, 6.2, 6.0]}, "highest_power_factor_over_relaxation_time_1e10_W_per_m_K2_s": {"300 K": 36, "600 K": 57, "900 K": 64}, "doping_at_that_power_factor_per_cm3": {"300 K": 1e+21, "600 K": 1e+21, "900 K": 1e+21}, "seebeck_coefficient_at_that_power_factor_microvolt_per_K": {"300 K": 189, "600 K": 249, "900 K": 276}, "gap_of_these_bands_eV": 2.98}, "ground_state": {"method": "r²SCAN", "program": "dft", "energy_above_hull_meV_per_atom": 0, "magnetic_order": "none"}, "notes_on_the_results": {"notes": ["The bands are r²SCAN's, corrected by a fit to HSE06's own levels at 69 k-points. Near the edges the fit misses a point that is left out of it by about 5 meV, on average.", "The bands have a gap of 2.98 eV, against a gap of 1.99 eV in r²SCAN with spin–orbit coupling.", "Within 0.3 eV of their top, the valence bands have maxima at a point near k = (0.46, 0, 0.01) (2 valleys) and at the zone-boundary point k = (0, 0, 1) (one valley). Here k is in the reciprocal axes of the conventional cell. Valleys with a barrier of under 15 meV between them count as one.", "The values without an axis are for grains of all orientations side by side. It can conduct under 5% as well along b as it does at best, so the coefficient there is of little use.", "The highest power factor is sought among the dopings of 10¹⁷ to 10²¹ per cm³ that give the coefficient the carriers' own sign, and leave the Fermi level within 0.5 eV of the gap. At 300, 600 and 900 K it is still rising at one of those limits."]}, "run_times": {"this_property": ["r²SCAN+SOC single point with band energies, 5 runs (5 atoms, 128 k-points): from 8 s (bands at 98 k-points) to 14 s (bands at 149 k-points) on 16 vCPUs (Intel Xeon), summing to 56 s.", "r²SCAN+SOC single point with band energies, 2 runs (5 atoms, 128 k-points): 10 s (bands at 21 k-points) and 21 s (bands at 73 k-points) on 4 vCPUs (Intel Xeon).", "Gaussian-process model of a hybrid's correction to the bands, 3 runs: 2 s each on 4 vCPUs (AMD EPYC), summing to 6 s.", "HSE06+SOC single point with band energies, 2 runs (5 atoms, 72 k-points, light settings): 19 s (bands at 20 k-points) and 33 s (bands at 28 k-points) on 16 vCPUs (Intel Xeon).", "BoltzTraP2, band interpolation and Boltzmann transport (5 atoms, 5 bands, 607 irreducible k-points): 10 s on 4 vCPUs (AMD EPYC).", "BoltzTraP2, band interpolation and search for valleys (5 atoms, 5 bands, 607 irreducible k-points): 8 s on 4 vCPUs (AMD EPYC).", "Together these used 32 vCPU-minutes."]}}